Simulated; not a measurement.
{"formula": "Sc2Zr3Ru2", "space_group": "C2/m", "property": "Mössbauer parameters", "of": {"nucleus": "99Ru"}, "method": {"name": "r²SCAN", "program": "dft", "known_error": "In our tests its isomer shifts missed 11 measured ones by 0.06 mm/s on average, of a range of 1.9."}, "notes": ["The parameters are for atoms at rest. Velocities are for the γ ray of 89.4 keV. The coupling is eQVzz, for the excited level's tabulated quadrupole moment Q of +231 mb (Stone, IAEA, INDC(NDS)-0833, 2021).", "The isomer shift is against Ru metal, from the density at the nucleus by a straight line that is fitted to the measured shifts of 11 sites. Four of those are complex ions, which we calculated in salts of our own choice. We haven't compared this nucleus's calculated couplings with measured ones."], "values": {"sites": {"Ru": {"isomer_shift_mm_per_s": 0.23, "quadrupole_coupling_mm_per_s": -0.33, "Vzz_1e21_V_per_m2": -4.22, "asymmetry": 0.67, "Vzz_axis": "at 69° to its shortest bond (to Zr)"}}}, "structure": {"cell": {"a": 11.312, "b": 3.384, "c": 8.51, "beta": 116.85}, "sites": [["Sc", "4i", 0.3457, 0, 0.1851], ["Zr", "2a", 0, 0, 0], ["Zr", "4i", 0.1143, 0, 0.4383], ["Ru", "4i", 0.3208, 0, 0.756]], "relaxed_in": "r²SCAN", "starting_structure": "a calculated one from the Alexandria database"}, "ground_state": {"method": "r²SCAN", "program": "dft", "energy_above_hull_meV_per_atom": 77, "magnetic_order": "none"}, "notes_on_the_results": {"notes": ["By Löwdin's projections, Ru's d orbitals hold 7.51 electrons, and dxy + dx²−y² − (dxz + dyz)/2 − dz² is +0.03, with z along the axis of Vzz. These counts move charge from anions to cations, so they compare only between sites with like neighbours, and to about 0.03 electron. A positive imbalance makes Vzz more positive, but uneven p orbitals, which aren't counted, often outweigh it."]}, "run_times": {"this_property": ["r²SCAN single point with electric field gradients, 2 runs (7 atoms): 16 s (1,458 k-points) and 18 s (2,904 k-points) on 16 vCPUs (AMD EPYC).", "r²SCAN single point (7 atoms, 735 k-points): 11 s on 16 vCPUs (AMD EPYC).", "Together these used 12 vCPU-minutes."]}}